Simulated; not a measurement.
{"formula": "Mg2AuInS4", "space_group": "I-42m", "property": "effective masses", "method": {"name": "r²SCAN without spin–orbit coupling or phonons, as the bare bands' conductivity masses, averaged over each edge's carriers at 300 K", "program": "The DFT code and BoltzTraP2 26.3.1", "known_error": "In our tests against HSE06 with spin–orbit coupling, r²SCAN's mean masses were 8% off for the electrons of 12 semiconductors and 13% off for the holes of nine, which were mostly too light."}, "notes": ["A carrier's mass is the harmonic mean over directions.", "The distance to the next band is the least at one k-point, among the states within 0.1 eV of the edge.", "Spin–orbit coupling on its heavy atoms can change the masses markedly.", "Spin–orbit coupling splits a degenerate valence top, and can make the holes' density-of-states mass lighter.", "The remaining notes are on the crystal's structure and ground state.", "The gap in r²SCAN is typically 20 to 30% too narrow, by our tests.", "With spin–orbit coupling a gap in r²SCAN is usually too narrow, so it needn't be nearer the real one than the gap without."], "values": {"electron_mass_mₑ": 0.22, "electron_masses_by_direction_mₑ": {"in the ab plane": 0.21, "along c": 0.24}, "electron_density_of_states_mass_mₑ": 0.21, "effective_density_of_conduction_states_at_300_K_per_cm3": 2.4e+18, "conduction_bottom_at": "Γ", "distance_to_the_next_conduction_band_eV": 1.86, "hole_mass_mₑ": 1.4, "hole_masses_by_direction_mₑ": {"in the ab plane": 1.1, "along c": 3.6}, "hole_density_of_states_mass_mₑ": 4.4, "effective_density_of_valence_states_at_300_K_per_cm3": 2.3e+20, "valence_top_at": "Γ", "distance_to_the_next_valence_band_eV": 0.0}, "structure": {"cell": {"a": 5.773, "c": 11.212}, "sites": [["Mg", "4d", 0, 0.5, 0.25], ["Au", "2a", 0, 0, 0], ["In", "2b", 0, 0, 0.5], ["S", "8i", 0.2454, 0.2454, 0.3708]], "relaxed_in": "r²SCAN", "starting_structure": "a calculated one from the Alexandria database"}, "ground_state": {"method": "r²SCAN", "program": "dft", "energy_above_hull_meV_per_atom": 90, "magnetic_order": "none"}, "notes_on_the_results": {"notes": ["Two bands meet at the valence top, to within 5 meV."]}, "run_times": {"this_property": ["r²SCAN single point with band energies (8 atoms, 75 k-points, bands at 30 k-points): 11 s on 4 vCPUs (AMD EPYC).", "r²SCAN single point with band energies, 5 runs (8 atoms, 75 k-points): from 9 s (bands at 253 k-points) to 15 s (bands at 177 k-points) on 16 vCPUs (AMD EPYC), summing to 58 s.", "BoltzTraP2, band interpolation and Boltzmann transport (8 atoms, 4 bands, 688 irreducible k-points): 23 s on 4 vCPUs (AMD EPYC).", "Together these used 18 vCPU-minutes."]}}